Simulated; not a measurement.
{"formula": "AlF3", "space_group": "Pm-3m", "property": "lattice thermal conductivity", "of": {"temperature_K": 300}, "method": {"name": "harmonic phonons by finite displacements in r²SCAN", "program": "Our DFT code for the forces and phonopy 4.13 for the interpolation, with our own scripts for the force constants and sums", "known_error": "In our tests of r²SCAN, 11 of 136 crystals with a measured structure had an imaginary mode, and in 7 crystals whose lowest mode was at 20i to 73i cm⁻¹, VASP's lay within 9 cm⁻¹ of it."}, "notes": ["The remaining notes are on the crystal's structure and ground state.", "A real form can lie above another if it is made at high pressure or temperature. DFT can also misrank two forms, as r²SCAN puts rutile above anatase, and hcp Co above bcc.", "The gap of a halide in r²SCAN is typically 25 to 35% too narrow, by our tests."], "caution": "Some of these results are doubtful; see the notes after them.", "values": {"conductivity_W_per_m_K": null}, "structure": {"cell": {"a": 3.596}, "sites": [["Al", "1a", 0, 0, 0], ["F", "3d", 0.5, 0, 0]], "relaxed_in": "r²SCAN", "starting_structure": "a calculated one from the Materials Project"}, "ground_state": {"method": "r²SCAN", "program": "our DFT code", "energy_above_hull_meV_per_atom": 10, "magnetic_order": "none"}, "notes_on_the_results": {"notes": ["No conductivity was calculated, since the Boltzmann equation needs every phonon to be real.", "There are imaginary modes at 3 of the 14 wavevectors that were calculated. The lowest calculated mode is 62i cm⁻¹ at R. It has 100% of its kinetic energy on F. F moves furthest. So the crystal would distort at 0 K, unless zero-point motion prevents it. Heat can make such a structure stable, which harmonic phonons can't show.", "The remaining notes are on the crystal's structure and ground state.", "The crystal's relaxation began in space group P321 with 12 atoms in the primitive cell, and ended within 0.03 Å of the higher symmetry of space group Pm-3m.", "The crystal lies 10 meV per atom above another structure of this formula, a measured one (COD 1000467) in space group R-3c."]}, "run_times": {"this_property": ["Our DFT code, r²SCAN single point, 9 runs: from 4 s (4 atoms, 8×8×8 k-mesh) to 14 s (8 atoms, 256 k-points) on 4 vCPUs (AMD EPYC), summing to 1.7 min.", "Our DFT code, r²SCAN single point, 24 runs: from 8 s (16 atoms, 128 k-points) to 17 s (32 atoms, 64 k-points) on 16 vCPUs (AMD EPYC), summing to 4.9 min.", "Our DFT code, r²SCAN DFPT permittivity and Born charges with their ground state (4 atoms, 256 k-points, 256-point k-mesh for the density and further k-points of its own for the field's response): 5 s on 4 vCPUs (AMD EPYC).", "phonopy, phonon spectrum and thermal properties from given force constants (4 atoms): 2 s on 4 vCPUs (AMD EPYC).", "phonopy, phonon density of states from given force constants (4 atoms): 3 s on 4 vCPUs (AMD EPYC).", "Together these used 85 vCPU-minutes."]}}